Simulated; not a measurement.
{"reaction": "[Sb(OSiMe3)3]2 → 2 Sb(OSiMe3)3", "what": "Splitting the dimer of tris(trimethylsiloxo)antimony, in the gas", "ligands": {"OSiMe3": "trimethylsiloxo"}, "about": "Each species is calculated as one uncharged molecule in vacuum, in its lowest form found, whatever its form in a real solid, liquid or vapour. Molecules are chosen to fill series, and some have never been made.", "series": ["Splitting the dimer of M(OSiMe3)3, in the gas", "Splitting the dimer of SbZ3, in the gas"], "method": {"program": "The DFT code, in Gaussian basis sets, with all electrons and scalar relativity (X2C).", "structures": "Shapes, conformers and spins were searched with the learned potential OrbMol-v2. The lowest few of each spin were then relaxed in PBE0-D3(BJ), which also gave the harmonic vibrations. That used x2c-TZVPPall on C and H, and the energies' basis on other atoms.", "energies": "Single points on those structures, each with a search for lower electronic states, in x2c-TZVPPall (quadruple zeta from K on) with added diffuse functions, and with no counterpoise correction. Open shells are unrestricted, and so is a singlet where that lowers it. Each species has the spin that is lowest in ωB97M-V, which is the main method. ωB97M(2) is a double hybrid.", "thermal_terms": "An ideal gas at 1 bar, of rigid rotors with PBE0-D3(BJ)'s unscaled harmonic vibrations. The entropy of modes under about 100 cm⁻¹ is damped by Grimme's formula. Only one conformer counts, so entropies and free energies of floppy molecules are rough. All the methods share these terms, and the spin–orbit shift.", "charges_and_bond_orders": "Intrinsic charges and spin populations come from the DFT code's own form of intrinsic atomic orbitals, and bond orders are Wiberg–Mayer indices in similar orbitals.", "spin_orbit_coupling": "Its shift is that of self-consistent two-component PBE0, in a triple-zeta basis with spin–orbit core potentials on heavy atoms. A light degenerate radical has its first-order lowering instead, and a free F, Cl or Br atom has its hydride's shift plus that lowering (an atom's from the DFT code's built-in PBE atom)."}, "check_against_measurements": "This reaction counts as unchecked, as the check had too few cases like it. On 20 measured enthalpies of splitting dimers (halides of Li, Na, K, Al, Ga, In, Sn and Fe, and Al2Me6), ωB97M-V is off by a mean of 5 kJ/mol (3.1%), and passes the marks that were set beforehand.", "check_of_the_search": "Of 139 random reactions that were searched again, with 2.5 times the effort and other random starts, 0 of 263 species and 2 of 32 saddles came out over 4 kJ/mol lower. The largest fall in a barrier was 41 kJ/mol (13%). The reaction enthalpies moved by a mean of 0.1 kJ/mol (0.04%). That leaves out 1 whose repeat hadn't ended.", "products_less_reactants": {"enthalpy_at_298_K_kJ_per_mol": {"ωB97M-V": 70.9, "PBE0-D3(BJ)": 69.7, "r²SCAN-D4": 58.9, "ωB97M(2)": 62.7}, "agreement": "The 4 values agree on its sign. They span 12 kJ/mol, or 17% of ωB97M-V's.", "its_parts_kJ_per_mol": {"ωB97M-V electronic energy": 76.0, "spin–orbit shift": -0.1, "PBE0-D3(BJ) zero-point energy": -3.9, "heating to 298 K": -1.1}, "PBE0-D3(BJ)_entropy_at_298_K_J_per_mol_K": 242, "ωB97M-V_Gibbs_energy_at_1_bar_kJ_per_mol": {"298 K": -1, "500 K": -53, "700 K": -103}, "D3(BJ)_dispersion's_part_of_PBE0's_value_kJ_per_mol": 64.8}, "ceilings_on_the_rate": {"method": "A rough ceiling, as no path was searched: the equilibrium constant, times the rate at which the two products would rejoin if every collision of hard spheres 5 Å across did so, and at most kT/h. A barrier to rejoining, a change of spin or the need to line up makes the real rate lower, perhaps by powers of ten. It's the forward rate alone, in the high-pressure limit, so a small molecule at a reactor's pressure can be far slower, and a surface far faster. The rates aren't checked against measurements, and an error of 10 kJ/mol changes one 8-fold at 300 °C. The methods share their entropies, whose error can be tenfold too, and isn't in the spread.", "200 °C": "In every method it's at the cap that kT/h sets, 10^13.0 per s, so the energies don't limit it.", "300 °C": "In every method it's at the cap that kT/h sets, 10^13.1 per s, so the energies don't limit it.", "400 °C": "In every method it's at the cap that kT/h sets, 10^13.1 per s, so the energies don't limit it."}, "species": [{"species": "[Sb(OSiMe3)3]2", "name": "tris(trimethylsiloxo)antimony dimer", "formula": "C18H54O6Sb2Si6", "spin": "singlet", "starts_relaxed": {"by the learned potential": 104, "by DFT, until clearly higher": 4}, "in_PBE0-D3(BJ)": {"bonds_to_the_centre": [{"ligand": "OSiMe3", "count": 4, "distances_Å": {"Sb–O": 1.963}, "bond_order": 0.69, "relaxed_force_constant_N_per_m": 275, "ligand's_intrinsic_charge_e": -0.52}, {"ligand": "OSiMe3", "count": 2, "distances_Å": {"Sb–O": 1.928}, "bond_order": 0.74, "relaxed_force_constant_N_per_m": 325, "ligand's_intrinsic_charge_e": -0.49}], "angles_degrees": {"O–Sb–O": [91, 95, 97]}, "distance_between_the_centres_Å": 3.814, "bond_order_between_the_centres": 0.0, "centre's_charge_e": {"intrinsic": 1.5, "Bader": 2.01}, "dipole_moment_D": 0.03, "highest_filled_level_eV": -7.17, "orbital_gap_eV": 6.67, "zero_point_energy_kJ_per_mol": 1819.3, "entropy_at_298_K_J_per_mol_K": 1288, "strongest_harmonic_infrared_bands_[cm⁻¹,km/mol]": [[854, 415], [866, 458], [887, 1251], [925, 1553], [984, 1038]], "atoms_Å": "Sb 0.000 0.000 0.000; C 1.616 0.560 -3.401; Si -0.135 -0.096 -3.328; C -1.233 0.832 -4.518; C -0.137 -1.919 -3.746; O -0.742 0.112 -1.814; H 2.277 0.005 -2.729; H 2.030 0.476 -4.409; H 1.653 1.611 -3.106; H -2.260 0.463 -4.466; H -1.247 1.899 -4.288; H -0.886 0.711 -5.547; H 0.246 -2.098 -4.753; H -1.148 -2.330 -3.695; H 0.488 -2.483 -3.048; C -1.186 3.760 1.278; Si 0.067 3.392 -0.060; C -0.691 3.699 -1.739; C 1.576 4.468 0.167; O 0.587 1.835 0.064; H -2.052 3.102 1.194; H -0.751 3.621 2.271; H -1.534 4.793 1.212; H -1.540 3.036 -1.911; H 0.039 3.524 -2.532; H -1.040 4.731 -1.825; H 1.318 5.528 0.102; H 2.321 4.255 -0.603; H 2.041 4.293 1.140; C -3.760 1.239 -1.142; Si -3.306 -0.021 0.155; C -4.513 0.114 1.574; C -3.347 -1.750 -0.549; O -1.787 0.289 0.772; H -4.785 1.077 -1.487; H -3.703 2.253 -0.741; H -3.090 1.169 -1.998; H -4.494 1.109 2.024; H -5.528 -0.059 1.206; H -4.303 -0.623 2.351; H -2.648 -1.850 -1.381; H -4.346 -1.997 -0.916; H -3.083 -2.484 0.216; Sb -1.472 0.516 3.480; C -0.247 -0.350 7.991; Si -1.346 0.586 6.809; C -1.360 2.403 7.254; C -3.093 -0.084 6.863; O -0.731 0.405 5.295; H -0.223 -1.414 7.745; H -0.602 -0.248 9.020; H 0.777 0.028 7.952; H -1.987 2.973 6.563; H -0.352 2.822 7.214; H -1.749 2.563 8.263; H -3.511 -0.019 7.870; H -3.755 0.478 6.197; H -3.121 -1.130 6.551; C -0.770 -3.194 5.197; Si -1.546 -2.876 3.529; C -3.060 -3.946 3.314; C -0.308 -3.243 2.176; O -2.063 -1.318 3.419; H -1.491 -3.025 6.000; H 0.081 -2.532 5.364; H -0.420 -4.227 5.273; H -3.797 -3.734 4.092; H -3.536 -3.766 2.347; H -2.806 -5.007 3.370; H 0.035 -4.278 2.233; H -0.752 -3.095 1.188; H 0.562 -2.589 2.257; C 3.040 0.405 1.906; Si 1.833 0.538 3.325; C 1.868 2.268 4.025; C 2.292 -0.719 4.624; O 0.315 0.223 2.709; H 4.055 0.579 2.273; H 2.828 1.141 1.129; H 3.023 -0.591 1.456; H 1.596 2.999 3.260; H 2.867 2.522 4.388; H 1.172 2.365 4.860; H 2.239 -1.734 4.223; H 3.315 -0.552 4.970; H 1.620 -0.652 5.479"}}, {"species": "Sb(OSiMe3)3", "name": "tris(trimethylsiloxo)antimony", "formula": "C9H27O3SbSi3", "spin": "singlet", "starts_relaxed": {"by the learned potential": 48, "by DFT, until clearly higher": 2}, "in_PBE0-D3(BJ)": {"bonds_to_the_centre": [{"ligand": "OSiMe3", "count": 2, "distances_Å": {"Sb–O": 1.93}, "bond_order": 0.75, "relaxed_force_constant_N_per_m": 334, "ligand's_intrinsic_charge_e": -0.5}, {"ligand": "OSiMe3", "count": 1, "distances_Å": {"Sb–O": 1.942}, "bond_order": 0.72, "relaxed_force_constant_N_per_m": 310, "ligand's_intrinsic_charge_e": -0.5}], "angles_degrees": {"O–Sb–O": [93, 97, 98]}, "centre's_charge_e": {"intrinsic": 1.49, "Bader": 1.97}, "dipole_moment_D": 1.15, "highest_filled_level_eV": -7.52, "orbital_gap_eV": 6.93, "zero_point_energy_kJ_per_mol": 907.7, "entropy_at_298_K_J_per_mol_K": 765, "strongest_harmonic_infrared_bands_[cm⁻¹,km/mol]": [[863, 302], [911, 844], [920, 861], [1001, 322], [1271, 235]], "atoms_Å": "Sb 0.000 0.000 0.000; C -3.650 -0.392 1.988; Si -1.962 -1.020 2.477; C -2.099 -2.717 3.240; C -1.166 0.178 3.672; O -1.002 -1.191 1.141; H -4.307 -0.324 2.859; H -3.569 0.602 1.543; H -4.125 -1.054 1.262; H -2.731 -2.697 4.132; H -2.536 -3.425 2.533; H -1.116 -3.096 3.530; H -0.169 -0.159 3.966; H -1.763 0.280 4.582; H -1.075 1.168 3.219; C -2.652 -2.743 -1.511; Si -2.221 -1.097 -2.280; C -1.969 -1.285 -4.119; C -3.577 0.143 -1.946; O -0.784 -0.546 -1.672; H -3.585 -3.135 -1.923; H -2.764 -2.647 -0.430; H -1.865 -3.477 -1.700; H -2.880 -1.643 -4.605; H -1.171 -2.000 -4.332; H -1.697 -0.331 -4.574; H -3.362 1.098 -2.431; H -4.535 -0.218 -2.330; H -3.687 0.325 -0.876; C -0.234 4.144 1.001; Si -1.312 3.089 -0.102; C -0.773 3.280 -1.883; C -3.104 3.562 0.104; O -1.165 1.512 0.357; H -0.514 4.021 2.050; H -0.328 5.204 0.752; H 0.819 3.871 0.902; H -1.348 2.625 -2.540; H 0.284 3.030 -2.007; H -0.909 4.309 -2.226; H -3.746 2.952 -0.533; H -3.265 4.611 -0.155; H -3.423 3.420 1.139"}}], "notes_on_the_results": {"remarks": ["The lowest dimer found is a loose pair, with no bonded bridge."]}, "run_times": ["search over shapes, conformers and spins, with the learned potential OrbMol-v2, 2 runs (43 to 86 atoms): 727 to 1,653 s each on 4 vCPUs (AMD EPYC, Intel Xeon).", "PBE0-D3(BJ) relaxations and vibrations, in the DFT code (86 atoms): 224 s on one H200.", "single points in four functionals, with PBE0's charges and bond orders, in the DFT code (86 atoms): 77 s on one H200.", "PBE0-D3(BJ) relaxations and vibrations, in the DFT code (43 atoms): 1,072 s on 16 vCPUs (AMD EPYC).", "single points in four functionals, with PBE0's charges and bond orders, in the DFT code (43 atoms): 338 s on 16 vCPUs (AMD EPYC).", "PBE0 single points without and with spin–orbit coupling, in the DFT code (86 atoms): 71 s on 32 vCPUs (AMD EPYC).", "PBE0 single points without and with spin–orbit coupling, in the DFT code (43 atoms): 46 s on 16 vCPUs (AMD EPYC)."]}